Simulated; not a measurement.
{"material": "amorphous Ba₃₄Zr₈Te₅₈ oxide", "nominal_atomic_percent": {"Ba": 12.78, "O": 62.41, "Te": 21.8, "Zr": 3.01}, "how_its_cells_were_made": "The learned potential PET-MAD-S 1.6 cooled 6 melts of about 101 atoms (starting temperature 3400 to 3800 K) at 74 to 84 K/ps, with its pressure corrected to DFT's, to 45% of their starting temperature, and then to 300 K in a few ps. VASP, in r²SCAN+rVV10 without spin, then relaxed each glass's atoms and volume at 0 K. Springs kept the hot anions from pairing. So fast a quench leaves more disorder than a real glass has, and the composition may really crystallise or unmix.", "cells": 6, "density": {"method": "The volume that VASP's r²SCAN+rVV10 gave after the learned potential's quench.", "known_error": "It was 4% from the measured density (root mean square) in 45 oxide glasses and dense films.", "g_per_cm3": 5.28}, "thermal_conductivity": {"method": "Calculated by the harmonic theory of Allen and Feldman, in r²SCAN+rVV10 without spin, by our plane-wave PAW DFT code. That relaxed each cell's atoms again at its volume, to 0.003 eV/Å, and found its force constants by perturbation theory, at 500 eV and Γ. They were interpolated to 4×4×4 wavevectors, with the long-ranged forces of the Born charges. A mode's diffusivity sums its couplings to the others by the heat flux, and we gave that sum's delta function a Gaussian's standard deviation of 0.73 to 0.76 meV, which is four spacings of the lower half of the modes. The modes have Bose–Einstein statistics, and the structure is frozen at every temperature. Anharmonicity, the long free paths of sound waves, any electrons' heat and a film's interfaces are left out.", "known_error": "It usually reads low, and it failed its check on films. For about 55 bulk oxide glasses at room temperature, it gave a median 0.8 of the measured value, and 0.65 to 1.1 for eight in ten. About a quarter of those were measured as diffusivities, which we multiplied by our own heat capacities. For 19 oxide and nitride films the median was 0.8 too, but that range was 0.5 to 1.6, and it predicted the changes between one laboratory's films no better than assuming none. In–Zn and In–Ga–Zn oxides read 0.45 to 0.75, and no oxide of Hf or Zr could be checked. Other temperatures are nearly unchecked, and the cold values can be much lower still, as Si₃N₄'s was at 100 K.", "numerical_tests": "In tests on three to fourteen oxide cells each, other k-points, a higher cutoff or HSE06 moved the value at 300 K by under 2%. Twice the atoms moved Al₂O₃'s by 2%, and SiO₂'s by −1 ± 8%. VASP's force constants, with our own sum, agreed within 3% in two cells.", "cautions": ["Some of these results are doubtful; see the notes after them."], "at_300_k_w_per_m_k": 0.394, "its_standard_error_over_the_cells": 0.01, "by_cell_at_300_k_w_per_m_k": {"1": 0.413, "2": 0.442, "3": 0.396, "4": 0.342, "5": 0.374, "6": 0.396}, "thermal_diffusivity_at_300_k_mm2_per_s": 0.215, "by_temperature_w_per_m_k": {"100 K": 0.267, "150 K": 0.319, "200 K": 0.353, "250 K": 0.377, "300 K": 0.394, "400 K": 0.416, "500 K": 0.428, "600 K": 0.436}, "notes_on_the_results": {"cautions": ["In cell 6, some interpolated modes away from Γ are imaginary, and are left out."]}}, "minimum_thermal_conductivity": {"method": "Cahill and Pohl's formula, for comparison, with the speeds of sound from Voigt's averages of VASP's r²SCAN+rVV10 elastic constants. For those a learned potential proposed how the ions follow a strain.", "known_error": "For about 75 oxides and nitrides, the value at 300 K was a median 1.0 times the measured one, and 0.7 to 1.6 for eight in ten. Such cells' Young's moduli average about a fifth under the measured ones, so the speeds are probably a tenth low.", "longitudinal_and_transverse_speeds_km_per_s": [3.09, 1.65], "at_300_k_w_per_m_k": 0.49, "at_high_temperature_w_per_m_k": 0.51}, "thermodynamics": {"method": "Our harmonic sums over the same r²SCAN+rVV10 modes of our DFT code, at constant volume.", "known_error": "They weren't checked against measurements. They leave out anharmonicity, expansion, the glass transition and the configurational entropy.", "heat_capacity_j_per_g_k": {"100 K": 0.194, "150 K": 0.252, "200 K": 0.294, "250 K": 0.324, "300 K": 0.347, "400 K": 0.376, "500 K": 0.392, "600 K": 0.402}, "vibrational_entropy_at_300_k_j_per_k_and_mole_of_atoms": 27.4, "zero_point_energy_mev_per_atom": 56.0}, "vibrations": {"method": "Our sums over the same harmonic r²SCAN+rVV10 modes and Allen–Feldman diffusivities of our DFT code, with the cells pooled. A participation ratio is 1 where all atoms share a mode's energy equally.", "known_error": "They weren't checked against measurements. In four cells of various glasses, VASP's wavenumbers agreed within about 5 cm⁻¹ (root mean square). So small a cell describes the lowest band poorly, and overstates a localised mode's participation ratio.", "columns": ["per cent of the modes", "their mean diffusivity in mm²/s", "per cent of the conductivity at 300 K", "their mean participation ratio at Γ", "per cent of the infrared intensity at Γ, by the Born charges of every cell"], "by_wavenumber_per_cm": {"0 to 50": [6.6, 0.481, 18.1, 0.27, 0.6], "50 to 100": [15.2, 0.307, 26.5, 0.3, 2.2], "100 to 150": [13.9, 0.216, 16.8, 0.35, 4.8], "150 to 200": [9.5, 0.154, 8.0, 0.33, 4.3], "200 to 250": [7.9, 0.148, 6.1, 0.27, 6.3], "250 to 300": [6.4, 0.139, 4.4, 0.23, 7.1], "300 to 350": [7.1, 0.157, 5.2, 0.23, 9.6], "350 to 400": [6.7, 0.165, 4.9, 0.24, 7.8], "400 to 450": [3.3, 0.125, 1.7, 0.12, 3.9], "450 to 500": [1.9, 0.085, 0.6, 0.08, 4.5], "500 to 550": [1.5, 0.105, 0.6, 0.06, 5.3], "550 to 600": [2.3, 0.155, 1.1, 0.08, 8.4], "600 to 650": [3.0, 0.125, 1.1, 0.09, 9.7], "650 to 700": [4.6, 0.181, 2.1, 0.14, 13.2], "700 to 750": [5.0, 0.155, 1.8, 0.14, 8.2], "750 to 800": [4.3, 0.096, 0.9, 0.09, 3.5], "800 to 850": [0.7, 0.03, 0.0, 0.03, 0.8]}}, "dielectric_response": {"method": "Perturbation theory in r²SCAN+rVV10 by our DFT code, on a shifted 2×2×2 mesh, with the ions' part from the harmonic modes at Γ. One soft mode can dominate that part in a cell, so these are medians over every cell.", "known_error": "These weren't themselves checked against measurements. In 356 oxide cells both constants were a median 2% above those of a method in VASP, whose static constant erred by about 25% against measured oxides. That one was 1.6 to 1.8 times too high for five of nine films with much La or Zr, and only 0.4 to 0.6 of the four highest measured constants, those of Nb₂O₅, SrTa₂O₆, LaLuO₃ and a bismuth borate.", "electronic_dielectric_constant": 3.73, "static_dielectric_constant": 16.6, "mean_born_charges_e": {"Ba": 2.81, "O": -2.01, "Te": 3.39, "Zr": 4.89}}, "run_times": ["r²SCAN+rVV10 relaxation, perturbation theory with a field and Allen–Feldman sums in our DFT code, 6 runs (101 atoms): 817 to 985 s each on 16 vCPUs (AMD EPYC)."]}